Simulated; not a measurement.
{"series": "Loss of OtBu from Zr(OtBu)3Z as a radical, in the gas", "what_changes": "the ligand Z, which stays", "about": "These values are gathered from the members' own records, and the series may have further members that aren't given here. A pair of members is compared in the methods that have both. The methods disagree on it if two put it in opposite orders, each by more than any stated margin, and it's otherwise too close to tell if one is within that margin. Signs are counted likewise. A percentage is null where the mean size is within the margin. Agreement between methods doesn't show that they're right.", "quantities": [{"quantity": "the reaction's enthalpy at 298 K, in kJ/mol", "methods_and_checks": ["Single points, in Gaussian bases, on PBE0-D3(BJ) structures, with shared vibrational and spin–orbit terms. CCSD(T) is in a triple-zeta basis, with MP2's correction to quadruple zeta. A member may never have been made. The check that follows covers only the members that are marked as within it. On 30 measured transition metals' bond enthalpies (nearly all to F, Cl or methyl, and none of them to Zr or Hf), ωB97M-V is off by a mean of 18 kJ/mol (4.8%), and passes the marks that were set beforehand."], "members": [{"member": "ZrCp(OtBu)3 (Z = Cp)", "ωB97M-V": 454.7, "PBE0-D3(BJ)": 436.3, "r²SCAN-D4": 432.3, "ωB97M(2)": 458.6}, {"member": "Zr(MeCp)(OtBu)3 (Z = MeCp, methylcyclopentadienyl)", "ωB97M-V": 456.4, "PBE0-D3(BJ)": 436.3, "r²SCAN-D4": 432.8, "ωB97M(2)": 459.7}, {"member": "Zr(OtBu)4 (Z = OtBu, tert-butoxo)", "ωB97M-V": 484.9, "PBE0-D3(BJ)": 467.5, "r²SCAN-D4": 459.2, "ωB97M(2)": 486.0}], "agreement": {"margin": 4.0, "all methods": {"on_each_member's_sign": {"agree": 3, "disagree": 0}, "on_each_pair's_order": {"agree": 2, "disagree": 0, "too_close_to_tell": 1}}, "PBE0-D3(BJ) against ωB97M-V": {"on_each_member's_sign": {"agree": 3, "disagree": 0}, "on_each_pair's_order": {"agree": 2, "disagree": 0, "too_close_to_tell": 1}, "mean_difference": -18.6, "mean_absolute_difference_as_percent_of_the_mean_size": 4.0, "mean_absolute_difference_in_changes_between_members_as_percent_of_their_mean_size": 8.9}, "r²SCAN-D4 against ωB97M-V": {"on_each_member's_sign": {"agree": 3, "disagree": 0}, "on_each_pair's_order": {"agree": 2, "disagree": 0, "too_close_to_tell": 1}, "mean_difference": -23.9, "mean_absolute_difference_as_percent_of_the_mean_size": 5.1, "mean_absolute_difference_in_changes_between_members_as_percent_of_their_mean_size": 10.9}, "ωB97M(2) against ωB97M-V": {"on_each_member's_sign": {"agree": 3, "disagree": 0}, "on_each_pair's_order": {"agree": 2, "disagree": 0, "too_close_to_tell": 1}, "mean_difference": 2.77, "mean_absolute_difference_as_percent_of_the_mean_size": 0.6, "mean_absolute_difference_in_changes_between_members_as_percent_of_their_mean_size": 9.3}}}, {"quantity": "the length of the bond that breaks, in Å", "methods_and_checks": ["Relaxed in PBE0-D3(BJ), in the DFT code. On 33 measured gas-phase bond lengths, PBE0-D3(BJ) is off by a mean of 0.009 Å (0.5%), and passes the marks that were set beforehand."], "members": [{"member": "ZrCp(OtBu)3 (Z = Cp)", "PBE0-D3(BJ)": 1.928}, {"member": "Zr(MeCp)(OtBu)3 (Z = MeCp, methylcyclopentadienyl)", "PBE0-D3(BJ)": 1.937}, {"member": "Zr(OtBu)4 (Z = OtBu, tert-butoxo)", "PBE0-D3(BJ)": 1.925}]}]}